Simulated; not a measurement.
{"formula": "C12H8Br2N2O2Os", "space_group": "Pc", "property": "refractive index and optical absorption", "method": {"name": "r²SCAN+rVV10 by independent particles, moved to HSE06's gap, without excitons, local fields, phonons or spin–orbit coupling", "program": "dft", "known_error": "In our tests on three crystals of molecules or rare-gas atoms the refractive index was 6 to 9% too high, partly because their relaxed cells are denser than the measured ones."}, "notes": ["If p, d or f levels of Os form a band edge, spin–orbit coupling mixes them, which can brighten a weak or forbidden transition, though not one that parity forbids.", "If this gap lies between the filled and the empty d levels of Os, excitations within that shell can absorb light far below it.", "The onsets rest on HSE06's gap, which is too narrow in such crystals, and leave out excitons, which lower a real edge and so take back much of that error, or reverse it. In our two tests, that gap lay 0.3 and 0.4 eV above the measured edge of absorption.", "Coordinates of k are in the reciprocal axes of the conventional cell.", "The remaining notes are on the crystal's structure and ground state.", "In a crystal of molecules, the gap in r²SCAN+rVV10 was typically 35 to 45% narrower than by G₀W₀ in our tests."], "caution": "Some of these results are doubtful; see the notes after them.", "structure": {"cell": {"a": 8.197, "b": 6.894, "c": 13.334, "beta": 114}, "sites": [["N", "2a", 0, 0.0614, 0], ["N", "2a", 0.0081, 0.393, 0.9028], ["H", "2a", 0.1368, 0.1661, 0.6007], ["H", "2a", 0.1561, 0.3885, 0.3731], ["H", "2a", 0.5529, 0.1111, 0.8753], ["H", "2a", 0.5591, 0.3701, 0.8044], ["H", "2a", 0.5657, 0.1946, 0.472], ["H", "2a", 0.587, 0.3217, 0.2225], ["H", "2a", 0.8672, 0.3378, 0.5893], ["H", "2a", 0.8958, 0.1983, 0.2548], ["Os", "2a", 0.2275, 0.2203, 0.007], ["C", "2a", 0.0062, 0.1066, 0.5521], ["C", "2a", 0.0227, 0.4394, 0.3563], ["C", "2a", 0.3963, 0.0467, 0.0987], ["C", "2a", 0.4105, 0.3749, 1.0029], ["C", "2a", 0.6813, 0.0496, 0.9265], ["C", "2a", 0.6903, 0.4248, 0.8187], ["C", "2a", 0.6884, 0.1232, 0.4811], ["C", "2a", 0.7065, 0.4015, 0.2716], ["C", "2a", 0.839, 0.1403, 0.9376], ["C", "2a", 0.8433, 0.3238, 0.8841], ["C", "2a", 0.8535, 0.2025, 0.5454], ["C", "2a", 0.875, 0.333, 0.2896], ["O", "2a", 0.4982, 0.0635, 0.6554], ["O", "2a", 0.5242, 0.4701, 0.9998], ["Br", "2a", 0.1995, 0.0412, 0.834], ["Br", "2a", 0.2081, 0.587, 0.6649]], "relaxed_in": "r²SCAN+rVV10", "starting_structure": "a measured one from the Crystallography Open Database"}, "values": {"refractive_index_at_long_wavelengths": 1.93, "electronic_permittivity": 3.71, "refractive_index_at_589_nm": 2.01, "refractive_index_at_589_nm_by_polarisation": {"at 3° from c": 1.9, "nearly perpendicular to the bc plane": 2.04, "along b": 2.09}, "birefringence_at_long_wavelengths": 0.161, "birefringence_at_589_nm": 0.191, "abbe_number": 12, "onset_of_direct_absorption_at_1_per_μm_eV": 2.94, "onset_above_band_gap_eV": 0.1, "onset_of_direct_absorption_at_10_per_μm_eV": 3.17, "direct_absorption_at_589_nm_per_μm": 0, "efficiency_of_an_ideal_solar_cell_0.5_μm_thick_by_direct_absorption_percent": 4.0}, "ground_state": {"method": "r²SCAN+rVV10", "program": "dft", "energy_above_hull_meV_per_atom": 210, "magnetic_order": "none"}, "notes_on_the_results": {"notes": ["Every transition is moved up by 0.81 eV, which makes the least direct gap 2.94 eV, as in HSE06. The band gap in HSE06 is 2.84 eV, and without phonons nothing is absorbed between the two.", "The transition across r²SCAN+rVV10's least direct gap, at the zone-boundary point k = (0.5, 0.5, 0), is weak: its Kane energy 2|p|²/m is 0.09 eV, as a mean over polarisations. That is summed over the 2 transitions within about 0.03 eV of the lowest. The first transition at that point whose mean Kane energy is 1 eV or more lies 1.14 eV higher.", "The polarisations' onsets lie close together: their spread, from where one reaches 1 per μm to where all do, is 0.05 eV.", "Up to 10 eV, the mean ε₂, smoothed by 0.1 eV, has 6 peaks, of which the lowest in energy and the most prominent are 1.2 at 3.2 eV, 3.2 at 4.4 eV, 5.8 at 6.4 eV and 4.5 at 7.4 eV.", "Sunlight (AM1.5G) offers 2.8 mA/cm² above the band gap of 2.84 eV, of which a film 500 nm thick on a mirror, with no reflection at its front, absorbs 1.7 by direct transitions. With only the radiative loss of a perfect absorber with that gap, a film's efficiency would be 4.0%.", "Spin–orbit coupling, which is left out, narrows the least direct gap by 0.13 eV, and may move the onsets by as much."]}, "run_times": {"this_property": ["HSE06 single point with band energies (54 atoms, 18 k-points, bands at 6 k-points): 61 s on 32 vCPUs (Intel Xeon).", "r²SCAN+rVV10 single point with independent-particle optics (54 atoms, 24 k-points, 270 bands, k·p interpolation between the k-points): 81 s on 16 vCPUs (Intel Xeon).", "r²SCAN+rVV10 single point with independent-particle optics (54 atoms, 24 k-points, 1 k-point for the optics, 84 empty bands): 47 s on 16 vCPUs (Intel Xeon).", "Together these used 67 vCPU-minutes."]}}